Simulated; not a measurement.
{"formula": "CaSb2O6", "space_group": "P-31m", "property": "vacancy", "of": {"defect": "O vacancy", "charge": 0}, "method": {"name": "r²SCAN supercell, relaxed in a fixed cell", "program": "dft", "known_error": "In 25 pure metals the vacancy's energy was 0.3 eV from the measured one on average and up to 1.1 eV off, and O's in twelve oxides 0.8 eV and up to 1.9; no alloy or metallic compound was checked, and of magnetic compounds only two oxides, whose O vacancies were 0.3 and 0.9 eV too high."}, "notes": ["It is in a supercell of 72 atoms that repeats every 10.1 Å.", "In the compound the chemical potential of O is at most its element's, and wherever it is lower, the vacancy costs less by as much.", "Only the neutral defect was calculated, though in a crystal with a gap a charged one may cost less.", "The values leave out spin–orbit coupling.", "The remaining notes are on the crystal's structure and ground state.", "The gap in r²SCAN is typically 20 to 30% too narrow, by our tests."], "values": {"formation_energy_with_its_atom_put_in_its_element_eV": 4.03, "the_same_with_no_atom_moved_eV": 4.41, "element_as": "O₂ molecules", "change_of_net_moment_muB": 0.0}, "structure": {"cell": {"a": 5.257, "c": 5.032}, "sites": [["Ca", "1a", 0, 0, 0], ["Sb", "2d", "1/3", "2/3", 0.5], ["O", "6k", 0.3682, 0, 0.2832]], "relaxed_in": "r²SCAN", "starting_structure": "a measured one from the Crystallography Open Database"}, "ground_state": {"method": "r²SCAN", "program": "dft", "energy_above_hull_meV_per_atom": 0, "magnetic_order": "none"}, "notes_on_the_results": {"notes": ["Relaxing moves the nearest atoms: 2 Sb by 0.06 Å inwards.", "The crystal's gap in r²SCAN is 3.66 eV, and the vacancy leaves 2.0 electrons in it, about 1.4 eV above the valence band.", "A learned potential (PET-OMat) gave DFT its first guess, and found no other low minimum by pushing the atoms around this vacancy."]}, "run_times": {"this_property": ["The learned potential PET-OMat, relaxations of a supercell with a vacancy (71 atoms, 1 defect position): 43 s on 16 vCPUs (Intel Xeon).", "r²SCAN relaxation in a fixed cell, 2 runs (2×2×2 k-mesh): 24 s (72 atoms, 5 steps) and 26 s (71 atoms, 6 steps) on 16 vCPUs (AMD EPYC).", "r²SCAN single point, 4 runs (71 atoms): from 14 s (2×2×2 k-mesh) to 37 s (3×3×3 k-mesh) on 16 vCPUs (AMD EPYC), summing to 1.7 min.", "r²SCAN single point (9 atoms, 6×6×6 k-mesh): 9 s on 4 vCPUs (AMD EPYC).", "Together these used 52 vCPU-minutes.", "Its runs, timed or not, include those on the perfect crystal, but not any shared ones behind its element's energy."]}}